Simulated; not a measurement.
{"formula": "Cs2PuI2Br4", "space_group": "I4/mmm", "property": "relaxed structure and formation energy", "method": {"name": "r²SCAN+rVV10", "program": "dft", "known_error": "On compounds of Pa to Cm in our tests, with or without rVV10, it missed over 50 measured formation enthalpies by 0.07 to 0.08 eV per atom and 147 volumes by 2.2% on average."}, "notes": ["A learned potential took the relaxation's first steps, and DFT finished it. No distortion of lower symmetry was looked for, except any that an order of spins or orbitals brings, so the crystal may be unstable against one.", "The values with spin–orbit coupling rest on a further run, with no atom moved and the spins started along c. All the others leave it out. With Pa to Cm we haven't tested the coupling's effect on the formation energy against measurement, and it can differ much between functionals and between programs.", "The hull is built from a list of measured and predicted phases of these elements, in the same method. Most of those were relaxed by a learned potential and then loosely by DFT, which in a few left the potential's cell as it was.", "In our tests the cohesive energies of Th to Cm missed by up to 1 eV per atom.", "The density takes Pu's mass number as 244.", "Our list of phases has no other structure of this formula, so none was compared.", "A partly filled 5f shell has several states in r²SCAN, and a calculation can end in one that is up to 0.1 eV per atom above the lowest, with another gap and another ranking of the magnetic orders.", "The moments on plutonium are the spins alone, without the orbital moment, which opposes the spin and is usually as large or larger. The real moments on plutonium, and their order, may be quite different, or they may vanish.", "Plutonium has no stable isotope, so this crystal is radioactive.", "Its gap is called direct or indirect in the zone of the magnetic cell, which is twice as large as the crystal's primitive cell and folds its bands. r²SCAN puts the filled 5f levels of plutonium too high and the empty ones too low, so the real gap may be much wider than r²SCAN's, as it was by 1.5 to 2 eV in our tests of three dioxides.", "With spin–orbit coupling a gap in r²SCAN+rVV10 is usually too narrow, so it needn't be nearer the real one than the gap without.", "r²SCAN+rVV10 can choose the wrong magnetic order, or give one to a crystal that really has none."], "values": {"formation_energy_eV_per_atom": -1.737, "energy_above_hull_meV_per_atom": 24, "cohesive_energy_eV_per_atom": 3.3, "band_gap_eV": 0.76, "gap_is_direct": true, "least_direct_gap_eV": 0.76, "density_g_per_cm3": 5.05, "volume_Å3_per_atom": 39.55, "magnetic_order": "antiferromagnetic", "kind_of_order_is_decided_in_this_method": true, "net_moment_μB_per_formula_unit": 0.0, "formation_energy_with_spin_orbit_eV_per_atom": -1.743, "band_gap_with_spin_orbit_eV": 0.54, "dimensions_of_bonding": 3, "is_polar": false, "nearest_neighbours_Å": {"Pu–Br": 2.75, "Pu–I": 2.98, "Cs–Br": 3.98}, "neighbours": {"Cs": "8 Br at 3.98 Å and 4 I at 3.99 Å [CsBr₈I₄ cuboctahedron]", "Pu": "4 Br at 2.75 Å and 2 I at 2.98 Å [PuBr₄I₂ octahedron]", "I": "1 Pu at 2.98 Å and 4 Cs at 3.99 Å", "Br": "1 Pu at 2.75 Å and 4 Cs at 3.98 Å"}, "lowest_mixture_of_other_formulas": [{"formula": "Cs2PuBr6", "space_group": "Fm-3m", "share_of_atoms": 0.667, "formation_energy_eV_per_atom": -1.905, "structure_is_by_analogy": true}, {"formula": "Cs2PuI6", "space_group": "P-3m1", "share_of_atoms": 0.333, "formation_energy_eV_per_atom": -1.475, "structure_is_by_analogy": true}], "energy_above_that_mixture_meV_per_atom": 24}, "structure": {"cell": {"a": 7.966, "c": 11.219}, "sites": [["Cs", "4d", 0, 0.5, 0.25], ["Pu", "2a", 0, 0, 0], ["I", "4e", 0, 0, 0.2655], ["Br", "8h", 0.2438, 0.2438, 0]], "relaxed_in": "r²SCAN+rVV10", "before_relaxation": {"source": "a calculated one from the Alexandria database", "space_group": "I4/mmm", "cell": {"a": 8.262, "c": 11.613}, "sites": [["Cs", "4d", 0, 0.5, 0.25], ["Pu", "2a", 0, 0, 0], ["I", "4e", 0, 0, 0.2592], ["Br", "8h", 0.2364, 0.2364, 0]]}}, "notes_on_the_results": {"notes": ["The formation energy is relative to bcc Cs, distorted δ-Pu (not its usual form, antiferromagnetic in r²SCAN+rVV10, unlike the real metal), solid I₂ and solid Br₂.", "Spin–orbit coupling changes the gap by at most a third, and on average narrows the direct gaps by under a third of the least one, so the bands are taken not to be inverted by it."]}, "run_times": {"relaxation_and_ground_state": ["The learned potential PET-OMat, first guess at the structure, which DFT may not use (9 atoms): 11 s on 4 vCPUs (AMD EPYC).", "r²SCAN+rVV10 single point, 4 runs (9 atoms, spin-polarised): from 31 s (75 k-points, light settings) to 89 s (128 k-points) on 4 vCPUs (Intel Xeon), summing to 3.7 min.", "r²SCAN+rVV10 single point, 2 runs (18 atoms, 32 k-points, spin-polarised, light settings): 24 to 25 s each on 16 vCPUs (Intel Xeon).", "r²SCAN+rVV10 relaxation, 4 runs (spin-polarised): from 20 s (9 atoms, 5×5×5 k-mesh, 2 steps) to 3.2 min (9 atoms, 75 k-points, 11 steps) on 16 vCPUs, summing to 6.5 min.", "r²SCAN+rVV10 single point with band energies, 3 runs (18 atoms, spin-polarised): from 22 s (36 k-points, bands at 9 k-points) to 95 s (64 k-points, bands at 42 k-points) on 16 vCPUs, summing to 2.4 min.", "r²SCAN+rVV10+SOC single point with band energies, 2 runs (18 atoms, 36 k-points): 5.7 min (bands at 9 k-points) and 8.6 min (with a search for the band edges over many further k-points) on 16 vCPUs.", "Together these used 6.7 vCPU-hours."]}}